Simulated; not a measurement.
{"series": "Ions by the loss of Me-amd from InMeₙ(Me-amd), in the gas", "what_changes": "the number of Me ligands, n", "about": "These values are gathered from the members' own records, and the series may have further members that aren't given here. A pair of members is compared in the methods that have both. The methods disagree on it if two put it in opposite orders, each by more than any stated margin, and it's otherwise too close to tell if one is within that margin. Signs are counted likewise. A percentage is null where the mean size is within the margin. Agreement between methods doesn't show that they're right.", "quantities": [{"quantity": "the threshold at 0 K of dissociative attachment, with the electron on what is lost, in eV", "methods_and_checks": ["A threshold is the least energy that an electron has to bring for the parts at rest, with no barrier or resonance calculated, and a negative one means that the step gives out energy. Single points in PySCF, in a triple-zeta basis with diffuse functions (quadruple zeta for CCSD(T)), on ωB97X-D3(BJ) structures, with a shared spin–orbit shift and, unless the value is vertical, zero-point energy. A member may never have been made. Each ion has the lowest form that any start reached. Other isomers weren't searched for, and may lie lower. Thresholds of attachment aren't checked against measurements."], "members": [{"member": "e⁻ + In(Me-amd) → In + Me-amd⁻", "ωB97M-V": 1.53, "PBE0-D3(BJ)": 1.56, "r²SCAN-D4": 1.55, "B2GP-PLYP-D3(BJ)": 1.65, "CCSD(T)": 1.55}, {"member": "e⁻ + InMe(Me-amd) → InMe + Me-amd⁻", "ωB97M-V": 0.25, "PBE0-D3(BJ)": 0.34, "r²SCAN-D4": 0.4, "B2GP-PLYP-D3(BJ)": 0.28, "CCSD(T)": 0.23}, {"member": "e⁻ + InMe2(Me-amd) → InMe2 + Me-amd⁻", "ωB97M-V": 1.96, "PBE0-D3(BJ)": 1.91, "r²SCAN-D4": 1.83, "B2GP-PLYP-D3(BJ)": 2.01}], "agreement": {"margin": 0.05, "all methods": {"on_each_member's_sign": {"agree": 3, "disagree": 0}, "on_each_pair's_order": {"agree": 3, "disagree": 0}}, "PBE0-D3(BJ) against ωB97M-V": {"on_each_member's_sign": {"agree": 3, "disagree": 0}, "on_each_pair's_order": {"agree": 3, "disagree": 0}, "mean_difference": 0.0233, "mean_absolute_difference_as_percent_of_the_mean_size": 4.5, "mean_absolute_difference_in_changes_between_members_as_percent_of_their_mean_size": 8.2}, "r²SCAN-D4 against ωB97M-V": {"on_each_member's_sign": {"agree": 3, "disagree": 0}, "on_each_pair's_order": {"agree": 3, "disagree": 0}, "mean_difference": 0.0133, "mean_absolute_difference_as_percent_of_the_mean_size": 8.0, "mean_absolute_difference_in_changes_between_members_as_percent_of_their_mean_size": 16.4}, "B2GP-PLYP-D3(BJ) against ωB97M-V": {"on_each_member's_sign": {"agree": 3, "disagree": 0}, "on_each_pair's_order": {"agree": 3, "disagree": 0}, "mean_difference": 0.0667, "mean_absolute_difference_as_percent_of_the_mean_size": 5.3, "mean_absolute_difference_in_changes_between_members_as_percent_of_their_mean_size": 5.3}, "CCSD(T) against ωB97M-V": {"on_each_member's_sign": {"agree": 2, "disagree": 0}, "on_each_pair's_order": {"agree": 1, "disagree": 0}, "mean_difference": 0.0, "mean_absolute_difference_as_percent_of_the_mean_size": 2.2, "mean_absolute_difference_in_changes_between_members_as_percent_of_their_mean_size": 3.1}}}, {"quantity": "the threshold at 0 K of dissociative ionisation, in eV", "methods_and_checks": ["A threshold is the least energy that an electron has to bring for the parts at rest, with no barrier or resonance calculated, and a negative one means that the step gives out energy. Single points in PySCF, in a triple-zeta basis with diffuse functions (quadruple zeta for CCSD(T)), on ωB97X-D3(BJ) structures, with a shared spin–orbit shift and, unless the value is vertical, zero-point energy. A member may never have been made. Each ion has the lowest form that any start reached. Other isomers weren't searched for, and may lie lower. The check that follows covers only the members that are marked as within it. On 16 measured thresholds of dissociative ionisation (of halomethanes, three hydrides and three carbonyls), ωB97M-V is off by a mean of 0.25 eV (2.1%), which passes the limit of 3% that was set beforehand, as do its trends."], "members": [{"member": "e⁻ + In(Me-amd) → In⁺ + Me-amd + 2 e⁻", "ωB97M-V": 8.98, "PBE0-D3(BJ)": 8.95, "r²SCAN-D4": 9.03, "B2GP-PLYP-D3(BJ)": 9.15, "CCSD(T)": 9.06}, {"member": "e⁻ + InMe(Me-amd) → InMe⁺ + Me-amd + 2 e⁻", "ωB97M-V": 9.34, "PBE0-D3(BJ)": 9.2, "r²SCAN-D4": 9.23, "B2GP-PLYP-D3(BJ)": 9.37, "CCSD(T)": 9.4}, {"member": "e⁻ + InMe2(Me-amd) → InMe2⁺ + Me-amd + 2 e⁻", "ωB97M-V": 9.46, "PBE0-D3(BJ)": 9.29, "r²SCAN-D4": 9.29, "B2GP-PLYP-D3(BJ)": 9.57}], "agreement": {"margin": 0.05, "all methods": {"on_each_member's_sign": {"agree": 3, "disagree": 0}, "on_each_pair's_order": {"agree": 3, "disagree": 0}}, "PBE0-D3(BJ) against ωB97M-V": {"on_each_member's_sign": {"agree": 3, "disagree": 0}, "on_each_pair's_order": {"agree": 3, "disagree": 0}, "mean_difference": -0.113, "mean_absolute_difference_as_percent_of_the_mean_size": 1.2, "mean_absolute_difference_in_changes_between_members_as_percent_of_their_mean_size": 29.2}, "r²SCAN-D4 against ωB97M-V": {"on_each_member's_sign": {"agree": 3, "disagree": 0}, "on_each_pair's_order": {"agree": 3, "disagree": 0}, "mean_difference": -0.0767, "mean_absolute_difference_as_percent_of_the_mean_size": 1.2, "mean_absolute_difference_in_changes_between_members_as_percent_of_their_mean_size": 45.8}, "B2GP-PLYP-D3(BJ) against ωB97M-V": {"on_each_member's_sign": {"agree": 3, "disagree": 0}, "on_each_pair's_order": {"agree": 3, "disagree": 0}, "mean_difference": 0.103, "mean_absolute_difference_as_percent_of_the_mean_size": 1.1, "mean_absolute_difference_in_changes_between_members_as_percent_of_their_mean_size": 29.2}, "CCSD(T) against ωB97M-V": {"on_each_member's_sign": {"agree": 2, "disagree": 0}, "on_each_pair's_order": {"agree": 1, "disagree": 0}, "mean_difference": 0.07, "mean_absolute_difference_as_percent_of_the_mean_size": 0.8, "mean_absolute_difference_in_changes_between_members_as_percent_of_their_mean_size": 5.6}}}, {"quantity": "the threshold at 0 K of dissociative attachment, with the electron on what remains, in eV", "methods_and_checks": ["A threshold is the least energy that an electron has to bring for the parts at rest, with no barrier or resonance calculated, and a negative one means that the step gives out energy. Single points in PySCF, in a triple-zeta basis with diffuse functions (quadruple zeta for CCSD(T)), on ωB97X-D3(BJ) structures, with a shared spin–orbit shift and, unless the value is vertical, zero-point energy. A member may never have been made. Each ion has the lowest form that any start reached. Other isomers weren't searched for, and may lie lower. Thresholds of attachment aren't checked against measurements."], "members": [{"member": "e⁻ + In(Me-amd) → In⁻ + Me-amd", "note": "One determinant may give only part of the spin–orbit lowering of the free In⁻, so thresholds that produce it may be too high.", "ωB97M-V": 2.97, "PBE0-D3(BJ)": 2.75, "r²SCAN-D4": 2.67, "B2GP-PLYP-D3(BJ)": 3.19, "CCSD(T)": 3.0}, {"member": "e⁻ + InMe(Me-amd) → InMe⁻ + Me-amd", "ωB97M-V": 1.83, "PBE0-D3(BJ)": 1.69, "r²SCAN-D4": 1.67, "B2GP-PLYP-D3(BJ)": 1.94, "CCSD(T)": 1.83}, {"member": "e⁻ + InMe2(Me-amd) → InMe2⁻ + Me-amd", "ωB97M-V": 2.41, "PBE0-D3(BJ)": 2.32, "r²SCAN-D4": 2.22, "B2GP-PLYP-D3(BJ)": 2.55}], "agreement": {"margin": 0.05, "all methods": {"on_each_member's_sign": {"agree": 3, "disagree": 0}, "on_each_pair's_order": {"agree": 3, "disagree": 0}}, "PBE0-D3(BJ) against ωB97M-V": {"on_each_member's_sign": {"agree": 3, "disagree": 0}, "on_each_pair's_order": {"agree": 3, "disagree": 0}, "mean_difference": -0.15, "mean_absolute_difference_as_percent_of_the_mean_size": 6.2, "mean_absolute_difference_in_changes_between_members_as_percent_of_their_mean_size": 11.4}, "r²SCAN-D4 against ωB97M-V": {"on_each_member's_sign": {"agree": 3, "disagree": 0}, "on_each_pair's_order": {"agree": 3, "disagree": 0}, "mean_difference": -0.217, "mean_absolute_difference_as_percent_of_the_mean_size": 9.0, "mean_absolute_difference_in_changes_between_members_as_percent_of_their_mean_size": 12.3}, "B2GP-PLYP-D3(BJ) against ωB97M-V": {"on_each_member's_sign": {"agree": 3, "disagree": 0}, "on_each_pair's_order": {"agree": 3, "disagree": 0}, "mean_difference": 0.157, "mean_absolute_difference_as_percent_of_the_mean_size": 6.5, "mean_absolute_difference_in_changes_between_members_as_percent_of_their_mean_size": 9.6}, "CCSD(T) against ωB97M-V": {"on_each_member's_sign": {"agree": 2, "disagree": 0}, "on_each_pair's_order": {"agree": 1, "disagree": 0}, "mean_difference": 0.015, "mean_absolute_difference_as_percent_of_the_mean_size": 0.6, "mean_absolute_difference_in_changes_between_members_as_percent_of_their_mean_size": 2.6}}}]}